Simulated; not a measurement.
{"formula": "Y2AlSi", "space_group": "Amm2", "property": "plasma frequency and Fermi velocity", "method": {"name": "r²SCAN", "program": "The DFT code and BoltzTraP2 26.3.1", "known_error": "In our tests on 28 metals, its plasma frequencies missed the measured ones by 13% in the median and were mostly too high, most of all in the magnets Fe and FeSn, at 1.7 and 2.6 times the measured."}, "notes": ["BoltzTraP2 interpolated the bands from 480 irreducible k-points. The sums over the Fermi surface are at 300 K, without spin–orbit coupling. The plasma frequency is Drude's, unscreened. All electrons are taken to have one mean free path λ, which isn't calculated. Correlations that make electrons heavier are left out.", "These are the figures of the magnetic order that is given, and can change much with that order."], "caution": "The crystal's structure or ground state is in some doubt; see the notes after the results.", "structure": {"cell": {"a": 3.987, "b": 4.327, "c": 10.883}, "sites": [["Y", "2a", 0, 0, 0], ["Y", "2b", 0.5, 0, 0.2839], ["Al", "2a", 0, 0, 0.7117], ["Si", "2b", 0.5, 0, 0.5677]], "relaxed_in": "r²SCAN", "starting_structure": "a calculated one from the Open Quantum Materials Database"}, "values": {"plasma_frequency_eV": 2.39, "rms_fermi_velocity_1e5_m_per_s": 3.97, "resistivity_times_mean_free_path_1e-16_ohm_m2": 36.4, "lowest_plasma_frequency_eV": 0.98, "highest_plasma_frequency_eV": 3.84, "resistivity_times_mean_free_path_along_best_axis_1e-16_ohm_m2": 14.6, "resistivity_times_mean_free_path_along_worst_axis_1e-16_ohm_m2": 156}, "ground_state": {"method": "r²SCAN", "program": "dft", "energy_above_hull_meV_per_atom": 0, "magnetic_order": "antiferromagnetic"}, "notes_on_the_results": {"notes": ["The plasma frequency is 3.84 eV along a, 1.18 along b and 0.98 along c, with a root mean square of 2.39. On their own k-mesh, these sums have 0.32 states per eV and atom at the Fermi level.", "The resistivity times λ is 14.6 × 10⁻¹⁶ Ω m² along a, 134 along b and 156 along c, with a harmonic mean of 36.4.", "The remaining notes are on the crystal's structure and ground state.", "Only some starts reach its moments, and DFT often gives such a metal moments that the real one lacks, so this one's may not be real."]}, "run_times": {"this_property": ["r²SCAN single point with band energies, 5 runs (8 atoms, 1,152 k-points, spin-polarised): from 27 s (bands at 198 k-points) to 39 s (bands at 320 k-points) on 16 vCPUs (AMD EPYC), summing to 2.8 min.", "BoltzTraP2, band interpolation and Boltzmann transport, 3 runs (8 atoms, 12 bands): from 4 s (82 irreducible k-points) to 4 s (480 irreducible k-points) on 4 vCPUs (Intel Xeon), summing to 12 s.", "Together these used 46 vCPU-minutes."]}}